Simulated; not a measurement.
{"formula": "Cr3PdN", "space_group": "P-4m2", "property": "surface energy and work function", "of": {"face": "(1 0 0)", "terminations": ["CrPd, with Cr2N at 1.97 Å beneath it as cut", "Cr2N, with CrPd at 1.97 Å beneath it as cut"]}, "method": {"name": "r²SCAN on a slab", "program": "dft", "known_error": "In our r²SCAN tests on four faces of Fe and Ni, work functions were 0.25 to 1.0 eV too low, and Fe's mean surface energy matched measurement; other magnets' are untested."}, "notes": ["The slab was started in the crystal's magnetic order, and no other was tried at the face.", "The surface stress is rough: in our test on one face of a metal, it went from 0.8 to 1.9 N/m with the mesh and the thickness.", "The moments are sizes, for each element's outermost atoms, however deep those lie. Each is within a sphere whose radius is about 0.4 of its atom's shortest bond, so a change in that bond at the face changes the value by that alone.", "The cut breaks 25.1 Cr–Cr (2.75 to 2.90 Å), 25.1 Cr–Pd (2.75 to 2.90 Å) and 6.3 Cr–N (1.97 Å) bonds per nm², for the two new faces together.", "The slab's two sides differ, so its energy and stress are their means, and any pair of numbers is in the order of the terminations.", "The slab is bare and stoichiometric. A learned potential (PET-OMat) chose its cut and starting positions, from which r²SCAN relaxed it, with its middle held. A reconstruction may have been missed, and no other thickness was tried.", "The remaining notes are on the crystal's structure and ground state.", "A non-collinear magnetic order, of which none was calculated, may be lower.", "r²SCAN can give a metal moments that are too large, or that the real one lacks, and can choose the wrong order.", "r²SCAN's large moments on Cr made several metals' volumes over 5% too large in our tests.", "r²SCAN puts the magnetic metals Cr, Fe and Co too low in energy beside many of their compounds, so this crystal's energy above the hull may be too high."], "structure": {"cell": {"a": 3.943, "c": 4.037}, "sites": [["Cr", "1a", 0, 0, 0], ["Cr", "2g", 0, 0.5, 0.4733], ["Pd", "1b", 0.5, 0.5, 0], ["N", "1d", 0, 0, 0.5]], "relaxed_in": "r²SCAN", "starting_structure": "a calculated one from the Materials Project", "slab": {"atoms": 30, "thickness_A": 11.8, "surface_cell": {"a": 3.94, "b": 8.07, "gamma": 90.0}}}, "values": {"mean_surface_energy_J_per_m2": 1.69, "work_function_eV": [3.74, 4.01], "mean_tensile_surface_stress_averaged_over_directions_N_per_m": 1.9, "outer_atoms_move_out_from_slab_middle_A": [{"Cr": 0.02, "Pd": -0.15}, {"Cr": -0.04, "N": 0.1}], "moment_within_spheres_of_topmost_atoms_μB": [{"Cr": 2.83}, {"Cr": 2.66}], "their_moment_within_spheres_in_the_crystal_μB": [{"Cr": 2.46}, {"Cr": 2.53}]}, "ground_state": {"method": "r²SCAN", "program": "dft", "energy_above_hull_meV_per_atom": 24, "magnetic_order": "antiferromagnetic"}, "notes_on_the_results": {"notes": ["The remaining notes are on the crystal's structure and ground state.", "The crystal's relaxation began in space group Pm-3m with 5 atoms in the primitive cell, and didn't keep that symmetry."]}, "run_times": {"this_property": ["The learned potential PET-OMat, first guess at the structure, which DFT may not use (10 atoms): 15 s on 4 vCPUs (AMD EPYC).", "The learned potential PET-OMat, screening and relaxations of candidate slabs, 3 runs (at most 96 atoms): from 30 s (1 face) to 3.2 min (12 faces) on 16 vCPUs (Intel Xeon), summing to 4.2 min.", "r²SCAN relaxation in a fixed cell, 4 runs (spin-polarised, cell with vacuum): from 86 s (20 atoms, 100 k-points, 6 steps) to 5.1 min (40 atoms, 40 k-points, 8 steps) on 16 vCPUs (AMD EPYC), summing to 12 min.", "r²SCAN single point, 7 runs (spin-polarised): from 23 s (10 atoms, 1,764 k-points) to 3.0 min (40 atoms, 70 k-points, cell with vacuum) on 16 vCPUs (AMD EPYC), summing to 8.8 min.", "Together these used 6.8 vCPU-hours.", "These runs were for 4 cuts of its faces together."]}}